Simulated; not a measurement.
{"formula": "AgGe2O2(AsO4)", "space_group": "C2/c", "property": "relaxed structure and formation energy", "method": {"name": "r²SCAN", "program": "dft", "known_error": "On oxides and halides in our tests, it missed measured formation enthalpies by 0.07 eV per atom and volumes by 1% on average. Its competing phases and elements may have used any of our builds. Put on one zero, their energies agreed within 0.13 meV per atom in nine of ten, but about one magnetic run in fifty ended in another state."}, "notes": ["A learned potential took the relaxation's first steps, and DFT finished it. No distortion of lower symmetry was looked for, except any that an order of spins or orbitals brings, so the crystal may be unstable against one.", "The hull is built from a list of measured and predicted phases of these elements, in the same method. Most of those were relaxed by a learned potential and then loosely by DFT, which in a few left the potential's cell as it was.", "In our tests the cohesive energies of 22 transition metals missed by 0.4 eV per atom on average, and a compound carries its elements' errors in proportion.", "A label such as O1 counts that element's sites, in the structure's order.", "Our list of phases has no other structure of this formula, so none was compared.", "r²SCAN puts Cu's and Ag's filled d levels too high, so such a compound's gap is typically 0.8 to 1.5 eV too narrow, and can close."], "structure": {"cell": {"a": 10.476, "b": 9.503, "c": 5.582, "beta": 105.83}, "sites": [["Ag", "4e", 0, 0.0803, 0.25], ["Ge", "8f", 0.2265, 0.3995, 0.2216], ["As", "4e", 0, 0.717, 0.25], ["O", "8f", 0.1029, 0.1488, 0.6637], ["O", "8f", 0.1232, 0.2603, 0.103], ["O", "8f", 0.1986, 0.4625, 0.5013]], "relaxed_in": "r²SCAN", "before_relaxation": {"source": "a calculated one from the Alexandria database", "space_group": "C2/c", "cell": {"a": 10.628, "b": 9.721, "c": 5.685, "beta": 106.3}, "sites": [["Ag", "4e", 0, 0.086, 0.25], ["Ge", "8f", 0.2247, 0.4016, 0.2145], ["As", "4e", 0, 0.7228, 0.25], ["O", "8f", 0.103, 0.1414, 0.6656], ["O", "8f", 0.1251, 0.2603, 0.1025], ["O", "8f", 0.1912, 0.465, 0.4873]]}}, "values": {"formation_energy_eV_per_atom": -1.337, "energy_above_hull_meV_per_atom": 129, "cohesive_energy_eV_per_atom": 4.39, "band_gap_eV": 2.67, "gap_is_direct": false, "least_direct_gap_eV": 2.84, "density_g_per_cm3": 5.27, "volume_Å3_per_atom": 13.37, "magnetic_order": "none", "dimensions_of_bonding": 3, "is_polar": false, "nearest_neighbours_Å": {"Ge–O": 1.72, "As–O": 1.82, "Ag–O": 2.36}, "neighbours": {"Ag": "6 O (2 at 2.36, 2 at 2.42 and 2 at 2.53 Å) and 2 Ag at 3.18 Å", "Ge": "4 O (1 at 1.72, 2 at 1.77 and 1 at 1.79 Å) [GeO₄ tetrahedron, angles 99 to 114°]", "As": "4 O (2 at 1.82 and 2 at 2.05 Å, the nearest two 91° apart)", "O1": "1 Ge at 1.79 Å, 1 As at 1.82 Å (Ge–O–As 134°) and 2 Ag at 2.36 and 2.53 Å", "O2": "1 Ge at 1.72 Å, 1 As at 2.05 Å (Ge–O–As 117°) and 1 Ag at 2.42 Å", "O3": "2 Ge at 1.77 Å (146° apart)"}, "shortest_distances_of_other_pairs_Å": {"Ag–Ge": 3.31, "Ge–Ge": 3.38}, "lowest_mixture_of_other_formulas": [{"formula": "GeO2", "space_group": "P4_2/mnm", "share_of_atoms": 0.6, "formation_energy_eV_per_atom": -1.818, "structure_is_from": "the Materials Project"}, {"formula": "As2O3", "space_group": "P2_1/c", "share_of_atoms": 0.167, "formation_energy_eV_per_atom": -1.265, "structure_is_from": "the Materials Project"}, {"formula": "AgAsO3", "space_group": "R-3", "share_of_atoms": 0.167, "formation_energy_eV_per_atom": -0.987, "structure_is_from": "the Materials Project"}, {"formula": "Ag", "share_of_atoms": 0.067}], "energy_above_that_mixture_meV_per_atom": 129}, "notes_on_the_results": {"notes": ["Through its 6 O, Ag shares edges with 2 Ag and 3 As, and corners with 6 Ge. Through its 4 O, Ge shares corners with 3 Ag, 2 Ge (Ge–O–Ge 146°) and 2 As. Through its 4 O, As shares edges with 3 Ag, and corners with 4 Ge.", "The formation energy is relative to fcc Ag, diamond Ge, black As (not its usual form) and O₂ molecules.", "No moments survive from a start with parallel spins.", "The band gap is indirect, from the zone-boundary point k = (1, 0, 0) to Γ. The least direct gap lies at the zone-boundary point k = (1, 0, 0). Here k is in the reciprocal axes of the conventional cell."]}, "run_times": {"relaxation_and_ground_state": ["The learned potential PET-MAD, first guess at the structure, which DFT may not use (20 atoms): 17 s on 4 vCPUs (AMD EPYC).", "r²SCAN single point (20 atoms, 36 k-points, spin-polarised): 16 s on 4 vCPUs (AMD EPYC).", "r²SCAN single point (20 atoms, 144 k-points): 11 s on 16 vCPUs (AMD EPYC).", "r²SCAN relaxation (20 atoms, 36 k-points, 8 steps): 11 s on 16 vCPUs (AMD EPYC).", "r²SCAN single point with band energies (20 atoms, 36 k-points, bands at 91 k-points): 13 s on 16 vCPUs (AMD EPYC).", "r²SCAN single point with band energies (20 atoms, 36 k-points, bands at 18 k-points): 16 s on 4 vCPUs (AMD EPYC).", "Together these used 13 vCPU-minutes."]}}